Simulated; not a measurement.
{"formula": "RbLaNb2O7", "space_group": "P4/mmm", "property": "spin–orbit splittings at the band edges", "method": {"name": "r²SCAN with spin–orbit coupling", "program": "dft", "known_error": "In our tests on 11 semiconductors with no atom heavier than tellurium, r²SCAN's split-off energies were typically 5% under the measured ones (in Carrier and Wei, arXiv:cond-mat/0403409), while its gaps are usually too narrow, and its spin splittings have had only one test against measurement (Sakano et al., arXiv:1205.3005)."}, "notes": ["The bands, and so the gap, were made self-consistent with spin–orbit coupling, with no atom moved.", "The crystal has an inversion, which with time reversal keeps every level twofold, so no band's spins are split.", "The remaining notes are on the crystal's structure and ground state.", "The gap in r²SCAN is typically 20 to 30% too narrow, by our tests."], "caution": "The crystal's structure or ground state is in some doubt; see the notes after the results.", "structure": {"cell": {"a": 3.881, "c": 11.188}, "sites": [["Rb", "1a", 0, 0, 0], ["La", "1b", 0, 0, 0.5], ["Nb", "2h", 0.5, 0.5, 0.2949], ["O", "1d", 0.5, 0.5, 0.5], ["O", "2h", 0.5, 0.5, 0.1364], ["O", "4i", 0, 0.5, 0.3336]], "relaxed_in": "r²SCAN", "starting_structure": "a calculated one from the Alexandria database"}, "values": {"r²SCAN_gap_without_the_coupling_eV": 2.08, "r²SCAN_gap_with_the_coupling_eV": 2.08, "valence_top_at": "M", "conduction_bottom_at": "Γ", "valence_spin_splitting_meV": 0, "valence_spin_splitting_coefficient_α_eV_Å": 0, "conduction_spin_splitting_meV": 0, "conduction_spin_splitting_coefficient_α_eV_Å": 0}, "ground_state": {"method": "r²SCAN", "program": "dft", "energy_above_hull_meV_per_atom": 20, "magnetic_order": "none"}, "notes_on_the_results": {"notes": ["Without the coupling, neither edge is a threefold level that lies clear of the other bands, so no split-off energy is given.", "The remaining notes are on the crystal's structure and ground state.", "Another structure of this formula, one from the Materials Project in space group Imma, lies 9 meV per atom below the crystal."]}, "run_times": {"this_property": ["r²SCAN+SOC single point with band energies (11 atoms, 50 k-points, with a search for the band edges over many further k-points): 8 s on 16 vCPUs (AMD EPYC)."]}}